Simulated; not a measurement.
{"fragment": "CH3CHI", "formula": "C2H4I", "covered_by": "CH2CHCH2*, 3 in the cell, or 3.0 a nm²", "face": "Rh(111)", "about": "Part of a network of reactions for the thermal atomic layer deposition of Rh on itself. The slab was cut from the crystal at rev-vdW-DF2's lattice (a = 3.811 Å), and is 6.6 Å thick, with its lowest 50% of atoms held. In rev-vdW-DF2's tests of this slab with Cl, CO and an adatom, a finer k-mesh than the energies' moved an energy of adsorption by up to 0.01 eV (0.6%), a wider cell (where the site was the same) by 0.04 eV (2.1%), and more held layers by 0.06 eV (3.0%), where the percentages are of those energies' mean size. The clean slab has no moment in rev-vdW-DF2, but r²SCAN+rVV10 has a magnetic state that is 3 meV an atom lower, which isn't used.", "method": "Plane-wave PAW DFT in our DFT code. rev-vdW-DF2 made the structures and vibrations, from starts that learned potentials proposed, and r²SCAN+rVV10, optB88-vdW and RPBE are single points on those structures. optB88-vdW is close kin to rev-vdW-DF2, so their agreement shows little. RPBE has no dispersion, so it binds large fragments too weakly, to the slab and to each other. A star marks what is adsorbed. Energies are electronic, with no zero-point energy unless they say so. PET-MAD ran with D3 dispersion. The slab is Rh64, with its lowest 32 atoms held, in a cell of 1.01 nm² by 25 Å, with a dipole correction. Its k-mesh is 2×2 shifted for structures and 3×3 shifted for energies, which are extrapolated from a Gaussian smearing of 0.2 eV. Each energy had a search for lower electronic states. rev-vdW-DF2's also tested for a magnet, and the other methods have spin only where it found one. In a bond or a structure the slab's atoms are marked (s) and the layer's (l), and z is from the slab's highest atom under the layer alone. Atoms count as bonded within 1.22 times the sum of their covalent radii plus 0.1 Å, and hollows of different stacking aren't told apart. Wavenumbers are with the slab held still, so by the reduced mass the stretch of a bond to one of its atoms is too low, by up to about half where that atom is much the lighter. The layer is held still too, so the stretch of a heavy atom's bond to one of its light atoms can be several times too low. The layer's copies are spectators, and whatever the equation names is added to them. Every structure has that same count, which stay whole on the slab but are arranged anew, and its energy is taken against the layer alone, as its own search arranged it, which needn't be the lowest way. What is added can squeeze the spectators into the rest of a small cell, which can cost more than on a wide face at this coverage. Only a metal atom that is added, bare or in a complex, may bond to spectators, and not if one of its ligands is their like. Any other bond to one counts as another species, and so as another step. Whether such a layer would form, or last at a process's temperature, isn't tested here.", "the_layer_alone_in_rev-vdW-DF2": {"copies_by_their_bonds": {"C to 1 Rh (×3)": 3}}, "known_errors": ["Against 9 binding energies of H, O and small molecules on Ru, Rh and Ir, derived from measurements, the mean absolute error was 0.33 eV (29% of the mean size) in rev-vdW-DF2, 0.49 (43%) in r²SCAN+rVV10, 0.33 (29%) in optB88-vdW and 0.29 (25%) in RPBE. In rev-vdW-DF2, all of them were too strong. RPBE's error is mostly that of NH₃ and two alkanes, which it binds too weakly or not at all. In rev-vdW-DF2, 7 differences between them of over 0.2 eV (0.61 on average) were 25% off, and 100% had the right sign. So rev-vdW-DF2 missed our pass mark (0.2 eV and 25%, with differences under 50% off and 85% right in sign). Trends between faces are barely tested. No measured case had a halogen, a precursor or a large ligand, or was on Mo or a compound.", "That check is of clean faces. Among spectators only two values were checked, water's binding among O on Ru and CO's barrier to burning among O on Rh (with 0.44 of a layer, against the measured 0.5), and the mean absolute error was 0.18 eV (20% of the mean size) in rev-vdW-DF2, 0.33 (37%) in r²SCAN+rVV10, 0.18 (21%) in optB88-vdW and 0.27 (30%) in RPBE. These are too few for a pass.", "A lower arrangement may exist. A fragment that is no step's reactant has seldom had such a start.", "Of 161 random states and tops on covered faces, a search twice as long from another seed found one lower by over 0.1 eV for 29 (18%), by 1.12 eV at most, and only a higher one for 25. It found one for 1 of the 2 that had none.", "In 14 random cases with no spin in the narrower cells, VASP's r²SCAN+rVV10 gave the saddles' heights over their two ends within 0.008 eV of this program's on average (1.0% of their mean size), and 0.04 eV at worst."], "search": "The learned potential PET-MAD relaxed 56 starts, and then 64 changes to the lowest. One more had DFT's state on the clean face, held while the spectators settled. Some were set aside, as it broke up (38 starts); it bonded to a spectator (3 starts); a spectator broke up (1 start). Another learned potential relaxed the lowest again. DFT relaxed 6 of the proposed structures.", "reaction": "2 CH4(g) + HI(g) → CH3CHI* + 2.5 H2(g)", "its_energy_eV": {"covered": {"rev-vdW-DF2": 1.03, "r²SCAN+rVV10": 0.91, "optB88-vdW": 1.11, "RPBE": 3.23, "range": "2.32 eV, 148% of their mean size (0.20 eV without RPBE)", "signs": "agree"}}, "in_rev-vdW-DF2": {"bonded": "C to 1 Rh; I to 3 Rh", "bonds_to_the_slab_Å": {"C5–Rh(s)": [2.01], "I7–Rh(s)": [2.65, 2.72, 3.2]}, "own_bonds_Å": {"C1–H2": 1.1, "C1–H3": 1.1, "C1–H4": 1.1, "C1–C5": 1.51, "C5–H6": 1.1, "C5–I7": 2.27}, "bader_charge_e": -0.01, "bader_charges_e": {"C1": 0.02, "H2": 0.01, "H3": 0.01, "H4": -0.0, "C5": -0.21, "H6": 0.03, "I7": 0.14}, "work_function_eV": {"the_layer_alone": 4.13, "with_it": 3.91}, "wavenumbers_cm-1": "62 88 108 117 200 260 270 365 463 904 931 997 1030 1200 1334 1398 1404 2884 2944 2955 2986", "to_the_nearest_spectators_Å": ["I7–H(l) 2.61", "I7–H(l) 3.14", "I7–C(l) 3.59"], "structure_Å": "C1 0.00 0.00 2.75; H2 -1.01 -0.44 2.67; H3 -0.06 1.03 2.35; H4 0.26 0.05 3.83; C5 0.97 -0.84 1.96; H6 1.20 -1.80 2.43; I7 3.00 0.15 2.15; Rh(s) 0.95 -0.95 -0.05; Rh(s) 3.70 -0.95 -0.16; Rh(s) 2.34 1.40 -0.18; H(l) 5.19 1.54 2.51; H(l) 4.80 -2.40 2.37; C(l) 3.26 3.73 2.04"}, "notes": ["So that value says nothing of the layer's effect, and isn't given."], "doubts": ["Some of these results are doubtful; see the notes after them."], "notes_on_the_results": {"doubts": ["In rev-vdW-DF2 1 of 6 starts of CH3CHI* didn't stay as they were. The lowest of those became CH3CH* + I*, 0.02 eV above the given state, which may be short-lived."]}, "run_times": ["a search for a fragment's layers with the learned potential PET-MAD (136 atoms): 3,012 s on 16 vCPUs (AMD EPYC).", "anneals by molecular dynamics, and relaxations with a learned potential, and not DFT (88 atoms): 107 s on one shared H100.", "relaxations with a learned potential, and not DFT, 2 runs (88 to 95 atoms): 1 to 2 s each on one shared H100.", "rev-vdW-DF2 relaxation of a slab in our DFT code, 11 runs (88 to 95 atoms): 83 to 558 s each on 16 vCPUs (AMD EPYC, Intel Xeon).", "rev-vdW-DF2 single point on a slab in our DFT code, with a search for lower electronic states, 4 runs (88 to 95 atoms): 38 to 1,008 s each on 16 vCPUs (AMD EPYC, Intel Xeon).", "a search for a fragment's poses with the learned potential PET-MAD (71 atoms): 460 s on 16 vCPUs (AMD EPYC).", "a search for a fragment's poses among spectators with the learned potential PET-MAD (95 atoms): 629 s on 16 vCPUs (Intel Xeon).", "a search for spectators' places around a held fragment with the learned potential PET-MAD (95 atoms): 125 s on 16 vCPUs (AMD EPYC).", "r²SCAN+rVV10 single point on a slab in our DFT code, with a search for lower electronic states, 2 runs (88 to 95 atoms): 129 to 288 s each on 16 vCPUs (AMD EPYC, Intel Xeon).", "optB88-vdW single point on a slab in our DFT code, with a search for lower electronic states, 2 runs (88 to 95 atoms): 55 to 56 s each on 16 vCPUs (AMD EPYC).", "RPBE single point on a slab in our DFT code, with a search for lower electronic states, 2 runs (88 to 95 atoms): 44 to 51 s each on 16 vCPUs (AMD EPYC).", "rev-vdW-DF2 force constants of an adsorbate by finite differences in our DFT code, 2 runs (95 atoms): 435 to 1,507 s each on 16 vCPUs (AMD EPYC, Intel Xeon)."]}